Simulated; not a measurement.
{"formula": "CrSnSbO6", "space_group": "P-31c", "property": "relaxed structure and formation energy", "method": {"name": "r²SCAN+U (U = 1 eV on Cr)", "program": "dft", "known_error": "On oxides and halides with a U in our tests, it missed measured formation enthalpies by 0.03 eV per atom and volumes by 1% on average. Its competing phases and elements may have used any of our builds. Put on one zero, their energies agreed within 0.13 meV per atom in nine of ten, but about one magnetic run in fifty ended in another state."}, "notes": ["A learned potential took the relaxation's first steps, and DFT finished it. No distortion of lower symmetry was looked for, except any that an order of spins or orbitals brings, so the crystal may be unstable against one.", "The values with spin–orbit coupling rest on a further run, with no atom moved and the spins started along c. All the others leave it out.", "The hull is built from a list of measured and predicted phases of these elements, in the same method. Most of those were relaxed by a learned potential and then loosely by DFT, which in a few left the potential's cell as it was.", "The energies of the metals with a U, and of O₂, F₂ and Cl₂, each have a shift that is fitted to measured formation enthalpies.", "Its gap is called direct or indirect in the zone of the magnetic cell, which is twice as large as the crystal's primitive cell and folds its bands.", "In our tests on oxides, the gap in r²SCAN with a U missed measured ones by 0.5 eV on average, and was about as often too wide as too narrow.", "r²SCAN+U can choose the wrong magnetic order, or give one to a crystal that really has none."], "values": {"formation_energy_eV_per_atom": -1.935, "energy_above_hull_meV_per_atom": 56, "band_gap_eV": 1.7, "gap_is_direct": false, "least_direct_gap_eV": 1.97, "density_g_per_cm3": 6.49, "volume_Å3_per_atom": 11.05, "magnetic_order": "antiferromagnetic", "kind_of_order_is_decided_in_this_method": true, "net_moment_μB_per_formula_unit": 0.0, "formation_energy_with_spin_orbit_eV_per_atom": -1.927, "band_gap_with_spin_orbit_eV": 1.71, "dimensions_of_bonding": 3, "is_polar": false, "nearest_neighbours_Å": {"Cr–O": 1.98, "Sb–O": 1.98, "Sn–O": 2.09}, "neighbours": {"Cr": "6 O at 1.98 Å [CrO₆ octahedron, angles 84 to 94°]", "Sn": "6 O at 2.09 Å [SnO₆ octahedron]", "Sb": "6 O at 1.98 Å [SbO₆ octahedron, angles 84 to 94°]", "O": "1 Cr at 1.98 Å, 1 Sb at 1.98 Å and 1 Sn at 2.09 Å"}, "shortest_distances_of_other_pairs_Å": {"Cr–Sb": 2.93, "Cr–Sn": 3.68, "Sn–Sb": 3.68}, "lowest_mixture_of_other_formulas": [{"formula": "CrSbO4", "space_group": "I4_1md", "share_of_atoms": 0.667, "formation_energy_eV_per_atom": -1.996, "structure_is_by_analogy": true}, {"formula": "SnO2", "space_group": "P4_2/mnm", "share_of_atoms": 0.333, "formation_energy_eV_per_atom": -1.968, "structure_is_from": "the Materials Project"}], "energy_above_that_mixture_meV_per_atom": 52}, "structure": {"cell": {"a": 5.083, "c": 8.888}, "sites": [["Cr", "2c", "1/3", "2/3", 0.25], ["Sn", "2b", 0, 0, 0], ["Sb", "2d", "2/3", "1/3", 0.25], ["O", "12i", 0, 0.3425, 0.6302]], "relaxed_in": "r²SCAN+U (U = 1 eV on Cr)", "before_relaxation": {"source": "a calculated one from the Alexandria database", "space_group": "P-31c", "cell": {"a": 5.164, "c": 8.995}, "sites": [["Cr", "2c", "1/3", "2/3", 0.25], ["Sn", "2b", 0, 0, 0], ["Sb", "2d", "2/3", "1/3", 0.25], ["O", "12i", 0.0006, 0.3437, 0.6299]]}}, "notes_on_the_results": {"notes": ["Through its 6 O, Cr shares edges with 3 Sb, and corners with 6 Sn. Through its 6 O, Sn shares corners with 6 Cr and 6 Sb. Through its 6 O, Sb shares edges with 3 Cr, and corners with 6 Sn.", "The formation energy is relative to Cr's fitted energy, grey Sn, rhombohedral Sb and O₂'s fitted energy.", "The crystal lies 56 meV per atom above another structure of this formula, one from the Materials Project in space group P4_2nm. That structure has a formation energy of −1.991 eV per atom and 11.2 Å³ per atom, and is listed with 18 atoms in its primitive cell. On its own mesh of k-points, that structure's gap is 2.1 eV in r²SCAN+U (a full calculation may find another magnetic order, and a gap that differs by about 1 eV).", "Occupations of the d shells' natural orbitals, out of 1 for each spin, with U = 1 eV on Cr: Cr, majority 0.98 × 3, 0.30 × 2 and minority 0.24 × 2, 0.09, 0.08 × 2."]}, "run_times": {"relaxation_and_ground_state": ["The learned potential PET-OMat, first guess at the structure, which DFT may not use (18 atoms): 8 s on 4 vCPUs (AMD EPYC).", "r²SCAN+U single point, 6 runs (18 atoms): from 8 s (48 k-points, light settings) to 16 s (96 k-points, spin-polarised, light settings) on 4 vCPUs (AMD EPYC), summing to 74 s.", "r²SCAN+U single point, 6 runs (spin-polarised): from 9 s (36 atoms, 24 k-points, light settings) to 37 s (36 atoms, 160 k-points) on 16 vCPUs (AMD EPYC), summing to 93 s.", "r²SCAN+U relaxation (18 atoms, 48 k-points, spin-polarised, 6 steps): 10 s on 16 vCPUs (AMD EPYC).", "r²SCAN+U single point with band energies, 3 runs (36 atoms, spin-polarised): from 17 s (16 k-points, bands at 11 k-points) to 59 s (160 k-points, bands at 47 k-points) on 16 vCPUs (AMD EPYC), summing to 1.9 min.", "r²SCAN+U+SOC single point with band energies (36 atoms, 16 k-points, bands at 11 k-points): 45 s on 16 vCPUs (AMD EPYC).", "Together these used 76 vCPU-minutes."]}}